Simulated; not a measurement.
{"formula": "Li3BO3", "space_group": "P2_1/c", "property": "relaxed structure and ground state", "method": {"name": "PBE+D3", "program": "dft", "in_general": "The crystal is relaxed with density functional theory in a plane-wave PAW code, using PBE+D3, with spin. That is PBE, a GGA functional, with the D3(BJ) correction for dispersion forces. DFT starts from a learned potential's guess (PET-MAD or PET-OMat) where that lies near the starting structure, and from the starting structure too where the guess goes far. A few collinear magnetic orders are tried wherever a moment survives, and the relaxation keeps the starting symmetry unless such an order lowers it. All this is at 0 K, for perfectly ordered crystals, without zero-point energy, spin–orbit coupling or a Hubbard U."}, "structure": {"cell": {"a": 3.214, "b": 9.119, "c": 8.263, "beta": 100.85}, "sites": [["Li", "4e", 0.0063, 0.2332, 0.4818], ["Li", "4e", 0.2234, 0.0229, 0.8874], ["Li", "4e", 0.409, 0.5729, 0.8676], ["B", "4e", 0.3018, 0.1864, 0.2454], ["O", "4e", 0.1331, 0.1724, 0.7215], ["O", "4e", 0.2735, 0.0938, 0.1104], ["O", "4e", 0.4732, 0.137, 0.4015]], "relaxed_in": "PBE+D3", "starting_structure": "a measured one from the Crystallography Open Database", "before_relaxation": {"space_group": "P2_1/c", "cell": {"a": 3.265, "b": 9.18, "c": 8.316, "beta": 101.05}, "sites": [["Li", "4e", 0.0066, 0.233, 0.4825], ["Li", "4e", 0.229, 0.0229, 0.887], ["Li", "4e", 0.4068, 0.5712, 0.8669], ["B", "4e", 0.302, 0.1859, 0.246], ["O", "4e", 0.1388, 0.1751, 0.7218], ["O", "4e", 0.2755, 0.0936, 0.1138], ["O", "4e", 0.4744, 0.1388, 0.4004]]}}, "values": {"volume_Å3_per_atom": 8.49, "density_g_per_cm3": 2.22, "formation_energy_eV_per_atom": -2.339, "band_gap_eV": 5.59, "least_direct_gap_eV": 5.59, "magnetic_order": "none"}, "measured": ["Measured at an unlisted temperature: a = 3.265 Å, b = 9.180 Å, c = 8.316 Å and β = 101.05° (Stewner, Acta Crystallographica B 27, 904, 1971; COD 2106065). The relaxed volume is 2.8% smaller. In the measured cell, the relaxed fractional coordinates put every atom within 0.04 Å of its measured place."], "notes_on_the_results": {"notes": ["Relaxed Li₃BO₃: space group P2_1/c, 28 atoms in the primitive cell, 8.49 Å³ per atom, 2.22 g/cm³", "Neighbours: Li1 has 5 O (4 at 1.93 to 2.02 and 1 at 2.42 Å). Li2 has 4 O (2 at 1.92 and 2 at 1.93 Å) [LiO₄ tetrahedron, angles 96 to 115°]. Li3 has 4 O (1 at 1.94, 1 at 1.96 and 2 at 1.98 Å) [LiO₄, with angles of 99 to 125°; 1 more O at 2.58 Å]. B has 3 O (1 at 1.38, 1 at 1.39 and 1 at 1.40 Å). O1 has 1 B at 1.40 Å and 5 Li (4 at 1.92 to 2.02 and 1 at 2.42 Å). O2 and O3 have 1 B at 1.38 to 1.39 Å and 4 Li at 1.92 to 2.00 Å. The shortest Li–B distance is 2.32 Å and Li–Li 2.36 Å.", "Formation energy: −2.339 eV per atom, from bcc Li (space group Im-3m), α-rhombohedral B (space group R-3m) and O₂ molecules.", "Magnetism: no moments survive from a start with parallel spins.", "Band gap (PBE+D3): 5.59 eV, direct, at Γ. The valence bands are as high at a point near k = (0.07, 0, 0.02), to within 0.01 eV. Here k is in the reciprocal axes of the conventional cell."]}, "run_times": {"this_calculation": ["The learned potential PET-MAD, first guess at the structure, which DFT may not use (28 atoms): 15 s on 4 vCPUs (Intel Xeon).", "PBE+D3 single point (28 atoms, 48 k-points, spin-polarised): 22 s on 4 vCPUs (Intel Xeon).", "PBE+D3 single point (28 atoms, 180 k-points): 5 s on 16 vCPUs (AMD EPYC).", "PBE+D3 relaxation (28 atoms, 48 k-points, 6 steps): 10 s on 16 vCPUs (Intel Xeon).", "PBE+D3 single point with band energies (28 atoms, 48 k-points, bands at 106 k-points): 6 s on 16 vCPUs (Intel Xeon).", "PBE+D3 single point with band energies (28 atoms, 48 k-points, bands at 15 k-points): 5 s on 4 vCPUs (AMD EPYC).", "s-dftd3, D3 dispersion energies at several volumes (28 atoms): 1 s on 4 vCPUs (Intel Xeon).", "Together these used 8.5 vCPU-minutes."]}}